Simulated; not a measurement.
{"formula": "Cu2InGaTe4", "space_group": "I-42m", "property": "Bader charges", "method": {"name": "r²SCAN+rVV10, with Bader's analysis of the density", "program": "our DFT code", "known_error": "In our tests on over 100 crystals, our DFT code's and VASP's mean charges of an element differed by 0.01 e in the median, and by about 0.3 e at most, in perchlorates, where our DFT code's match a calculation with all the electrons."}, "notes": ["A Bader charge is not an oxidation state: in a salt it's usually smaller, and in an alloy it also counts how the atoms share the space.", "Our own script averages the atoms' charges, and gives any maximum of the density on a bond between two like atoms of a non-metal or metalloid to those atoms.", "The values leave out spin–orbit coupling.", "The remaining notes are on the crystal's structure and ground state.", "The ground state's two gaps alone don't show whether spin–orbit coupling has inverted the bands.", "r²SCAN+rVV10 puts Cu's and Ag's filled d levels too high, so such a compound's gap is typically 0.6 to 1.1 eV too narrow, and can close.", "With spin–orbit coupling a gap in r²SCAN+rVV10 is usually too narrow, unless the bands are inverted, so it needn't be nearer the real one than the gap without."], "values": {"mean_charges_e": {"Cu": 0.21, "In": 0.8, "Ga": 0.68, "Te": -0.47}, "mean_basin_volumes_Å3": {"Cu": 17.0, "In": 24.3, "Ga": 18.4, "Te": 37.5}}, "structure": {"cell": {"a": 6.108, "c": 12.147}, "sites": [["Cu", "4d", 0, 0.5, 0.25], ["In", "2a", 0, 0, 0], ["Ga", "2b", 0, 0, 0.5], ["Te", "8i", 0.2376, 0.2376, 0.3631]], "relaxed_in": "r²SCAN+rVV10", "starting_structure": "a calculated one from the Alexandria database"}, "ground_state": {"method": "r²SCAN+rVV10", "program": "our DFT code", "energy_above_hull_meV_per_atom": 4, "magnetic_order": "none"}, "run_times": {"this_property": ["Our DFT code, r²SCAN+rVV10 single point with Bader charges (8 atoms, 200 k-points): 17 s on 4 vCPUs (AMD EPYC)."]}}